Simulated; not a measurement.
{"formula": "BaAuSbTe3", "space_group": "P2_1/m", "property": "spin–orbit splittings at the band edges", "method": {"name": "r²SCAN with spin–orbit coupling", "program": "dft", "known_error": "In our tests on 11 semiconductors with no atom heavier than tellurium, r²SCAN's split-off energies were typically 5% under the measured ones (in Carrier and Wei, arXiv:cond-mat/0403409), while its gaps are usually too narrow, and its spin splittings have had only one test against measurement (Sakano et al., arXiv:1205.3005)."}, "notes": ["The bands, and so the gap, were made self-consistent with spin–orbit coupling, with no atom moved.", "The crystal has an inversion, which with time reversal keeps every level twofold, so no band's spins are split.", "Coordinates of k are in the reciprocal axes of the conventional cell.", "The remaining notes are on the crystal's structure and ground state.", "The ground state's two gaps alone don't show whether spin–orbit coupling has inverted the bands.", "Without spin–orbit coupling, a narrow gap in r²SCAN+rVV10 of a compound of Sb, Te, Hg or Tl can be too wide as well as too narrow.", "With spin–orbit coupling a gap in r²SCAN+rVV10 is usually too narrow, unless the bands are inverted, so it needn't be nearer the real one than the gap without."], "caution": "Some of these results are doubtful; see the notes after them.", "values": {"r²SCAN_gap_without_the_coupling_eV": 0.49, "r²SCAN_gap_with_the_coupling_eV": 0.33, "valence_top_at": "near k = (0, 0, 0.33)", "conduction_bottom_at": "zone-boundary point k = (0.5, 0, 0)", "valence_spin_splitting_meV": 0, "valence_spin_splitting_coefficient_α_eV_Å": 0, "conduction_spin_splitting_meV": 0, "conduction_spin_splitting_coefficient_α_eV_Å": 0}, "structure": {"cell": {"a": 9.136, "b": 4.484, "c": 9.882, "beta": 102.77}, "sites": [["Ba", "2e", 0.177, 0.25, 0.2611], ["Au", "2e", 0.0686, 0.25, 0.5811], ["Sb", "2e", 0.6643, 0.25, 0.1428], ["Te", "2e", 0.114, 0.25, 0.8793], ["Te", "2e", 0.5605, 0.25, 0.8323], ["Te", "2e", 0.7489, 0.25, 0.4644]], "relaxed_in": "r²SCAN+rVV10", "starting_structure": "a calculated one from the Alexandria database"}, "ground_state": {"method": "r²SCAN+rVV10", "program": "dft", "energy_above_hull_meV_per_atom": 65, "magnetic_order": "none"}, "notes_on_the_results": {"notes": ["In so narrow a gap the coupling may have inverted the bands, which this calculation doesn't check.", "Without the coupling, neither edge is a threefold level that lies clear of the other bands, so no split-off energy is given."]}, "run_times": {"this_property": ["r²SCAN single point, 2 runs (12 atoms): 12 s (30 k-points) and 17 s (100 k-points) on 4 vCPUs.", "r²SCAN single point with band energies, 2 runs (12 atoms, 72 k-points): 12 s (bands at 44 k-points) and 27 s (bands at 125 k-points) on 16 vCPUs (AMD EPYC).", "r²SCAN+SOC single point with band energies (12 atoms, 36 k-points, with a search for the band edges over many further k-points): 28 s on 16 vCPUs (AMD EPYC).", "Together these used 20 vCPU-minutes."]}}